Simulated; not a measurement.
{"formula": "Ba3Hf2TiO9", "space_group": "P-3m1", "property": "lattice thermal conductivity", "of": {"temperature_K": 600}, "method": {"name": "the phonons' Boltzmann equation with three-phonon, four-phonon and isotope scattering, and wave-like tunnelling between branches, on forces from r²SCAN", "program": "The DFT code, phono3py 4.13 and FourPhonon 1.3, with our own scripts for the force constants", "known_error": "In our test of r²SCAN near 300 K on 7 crystals with such strongly damped phonons, it was typically a factor of 1.4 from the measured value, and mostly too low."}, "notes": ["Hf and Ti are ordered here on sites with like surroundings, over which a real sample may mix them at random. The conductivity is the ordered model's. Scattering by disorder is left out, so the disordered alloy's may be several times lower, above all where it mixes unlike masses.", "The conductivity is a mean over directions, for the perfect lattice as it is at 0 K, whether or not that survives to this temperature.", "The force constants were fitted to the forces in 84 randomly displaced supercells, with Born charges found by perturbation theory with r²SCAN.", "The strongest bonds set the cubic forces' share, which says little of a loosely held atom.", "The carriers' medians are weighted by the heat that each mode carries, and that of the free path needn't be the product of the other two. These medians follow whichever modes still carry the heat, so more scattering can raise them.", "Branches are counted from the lowest at each wavevector.", "The phonons' mesh has 567 wavevectors, and a listed mode's share of the heat is that of all its equivalent wavevectors together. The modes nearest Γ also stand for the longer waves that the mesh misses, so their shares, and those of the lowest frequencies, depend on the mesh. The four-phonon rates are sampled at random, so the lifetime and share of a mode that is scattered mostly that way can be far off.", "Tunnelling between branches is in the conductivity, and is left out of the shares of the heat and of the medians.", "An element's sites are numbered in the order in which the structure lists them.", "Wavevectors q are in the reciprocal axes of the conventional cell.", "The values leave out spin–orbit coupling.", "The remaining notes are on the crystal's structure and ground state.", "In a wide-gap oxide of Ti, V, Nb, Ta, Mo or W, the gap in r²SCAN is typically 0 to 15% below the measured edge of absorption, by our tests."], "caution": "Some of these results are doubtful; see the notes after them.", "values": {"conductivity_W_per_m_K": 3.2, "conductivity_by_axis_W_per_m_K": {"a": 3.1, "b": 3.1, "c": 3.2}, "isotopically_pure_conductivity_W_per_m_K": 3.2, "conductivity_in_100_nm_grains_W_per_m_K": 2.7, "frequency_below_which_heat_is_carried_in_100_nm_grains_cm-1": {"50%": 98, "90%": 291}, "percent_of_heat_by_the_lowest_three_branches_in_100_nm_grains": 47, "lattice_thermal_diffusivity_mm2_per_s": 1.1, "isochoric_heat_capacity_MJ_per_m3_K": 2.82, "heat_carriers": {"median_free_path_nm": 6.3, "median_speed_km_per_s": 2.7, "median_lifetime_ps": 2.9, "percent_of_heat_capacity_that_carries_half_the_heat": 1.4}, "frequency_below_which_heat_is_carried_cm-1": {"50%": 77, "90%": 271}, "percent_of_heat_by_frequency_cm-1": {"0 to 50": 32, "50 to 100": 27, "100 to 150": 15, "150 to 200": 8, "200 to 250": 6, "250 to 300": 5, "300 to 350": 3, "over 350": 4}, "percent_of_heat_by_branch": {"1": 16, "2": 18, "3": 22, "4": 2, "5": 1, "6": 1, "7 to 45": 40}, "modes_that_carry_the_most_heat": [{"branch": 3, "at": "q = (1/9, 0, 0)", "equivalent_wavevectors": 6, "frequency_cm-1": 47, "speed_km_per_s": 6.1, "lifetime_ps": 13, "percent_of_heat": 7.6}, {"branch": 3, "at": "q = (0, 0, 1/7)", "equivalent_wavevectors": 2, "frequency_cm-1": 42, "speed_km_per_s": 6.2, "lifetime_ps": 22, "percent_of_heat": 4.3}, {"branch": 3, "at": "q = (1/9, 0, 1/7)", "equivalent_wavevectors": 6, "frequency_cm-1": 62, "speed_km_per_s": 5.7, "lifetime_ps": 8.0, "percent_of_heat": 3.5}, {"branch": 1, "at": "q = (1/9, 0, 0)", "equivalent_wavevectors": 6, "frequency_cm-1": 27, "speed_km_per_s": 3.4, "lifetime_ps": 17, "percent_of_heat": 3.2}, {"branch": 2, "at": "q = (0, 1/9, 1/7)", "equivalent_wavevectors": 6, "frequency_cm-1": 35, "speed_km_per_s": 3.2, "lifetime_ps": 18, "percent_of_heat": 2.5}, {"branch": 1, "at": "q = (0, 1/9, 1/7)", "equivalent_wavevectors": 6, "frequency_cm-1": 35, "speed_km_per_s": 3.2, "lifetime_ps": 17, "percent_of_heat": 2.4}, {"branch": 3, "at": "q = (0, 1/9, 1/7)", "equivalent_wavevectors": 6, "frequency_cm-1": 62, "speed_km_per_s": 5.6, "lifetime_ps": 5.6, "percent_of_heat": 2.3}, {"branch": 2, "at": "q = (1/9, 0, 0)", "equivalent_wavevectors": 6, "frequency_cm-1": 27, "speed_km_per_s": 3.4, "lifetime_ps": 12, "percent_of_heat": 2.2}], "heat_capacity_weighted_anharmonic_linewidth_percent_of_frequency": 5.1, "cubic_forces_at_classical_thermal_displacements_percent_of_harmonic": 19, "four_phonon_percent_of_heat_carrying_phonons_scattering": 17, "tunnelling_percent_of_conductivity": 23}, "structure": {"cell": {"a": 5.816, "c": 7.128}, "sites": [["Ba", "1a", 0, 0, 0], ["Ba", "2d", "1/3", "2/3", 0.3363], ["Hf", "2d", "1/3", "2/3", 0.8284], ["Ti", "1b", 0, 0, 0.5], ["O", "3e", 0.5, 0, 0], ["O", "6i", 0.162, 0.838, 0.6606]], "relaxed_in": "r²SCAN", "starting_structure": "a calculated one from the Alexandria database"}, "ground_state": {"method": "r²SCAN", "program": "dft", "energy_above_hull_meV_per_atom": 5, "magnetic_order": "none"}, "notes_on_the_results": {"notes": ["The conductivity would be 16% higher without four-phonon scattering, and unchanged in the relaxation-time approximation.", "Our own correction for the longest sound waves, which phono3py's mesh samples poorly, gives 10% of the conductivity.", "The grains' walls are taken to scatter every phonon. The conductivity in grains includes 0.74 W/(m K) of tunnelling, which was calculated again with the walls' scattering added to the modes' widths.", "Tunnelling isn't calculated again for the mean values without four-phonon scattering and with one isotope of each element, but is held at 0.74 W/(m K).", "By the fitted force constants, the lowest optical mode at Γ is 91 cm⁻¹, moving the atoms mostly along c, with 91% of its kinetic energy on Ba (78% on Ba1 and 13% on Ba2); and the lowest mode of the waves that double the cell, at A, is 68 cm⁻¹, moving the atoms mostly perpendicular to c, with 57% of its kinetic energy on Ba (34% on Ba1 and 23% on Ba2) and 37% on Hf. A mode can be low because its atoms are heavy, so these shares needn't show which atom is held most loosely.", "At 600 K its phonons are strongly damped. Heat then also shifts their frequencies, which is left out, and can change the value by a third or more.", "A separate calculation of its harmonic spectrum, by frozen waves, found no imaginary mode at its own wavevectors."]}, "run_times": {"this_property": ["Drawing of randomly displaced supercells: 2 s on 4 vCPUs (AMD EPYC).", "r²SCAN single point, 72 runs: from 7 s (60 atoms, 6 k-points) to 29 s (75 atoms, 4 k-points) on 16 vCPUs, summing to 17 min.", "r²SCAN single point, 16 runs (45 atoms): from 13 s (6 k-points) to 32 s (2×2×2 k-mesh) on 4 vCPUs (AMD EPYC), summing to 6.5 min.", "r²SCAN DFPT permittivity and Born charges with their ground state (15 atoms, 4×4×4 k-mesh, further k-points of its own for the field's response): 18 s on 16 vCPUs (AMD EPYC).", "phono3py and FourPhonon, phonon Boltzmann transport with three-phonon scattering and randomly sampled four-phonon processes, after a fit of force constants to given forces (15 atoms, 567 three-phonon q-points): 6.2 min on 16 vCPUs (AMD EPYC).", "Together these used 6.7 vCPU-hours."]}}